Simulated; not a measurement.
{"film": "amorphous Ga–Zn oxide (Ga:Zn = 2:1)", "defect": "one Cl in place of an O", "series": "Cl atoms in place of O in amorphous Ga–Zn oxide (Ga:Zn = 2:1), from site to site", "method": "Plane-wave PAW DFT in our DFT code, at the one k-point (¼, ¼, ¼) and at the film's own fixed lattice. r²SCAN found the structures, with the middle of a smooth cutoff at 330 eV in the searches and then at 540 eV. HSE06, DD-PBE0 and HISS are single points at those structures, at 510 eV. DD-PBE0 has 1/ε∞ = 0.313 of exact exchange, by the film's calculated ε∞, and HISS is a double range-separated hybrid. An even number of electrons was relaxed without spin, and then tested for a lower magnetic state in r²SCAN, but not in the hybrids. \"HSE06, relaxed\" is no single point, but has each structure converged again in HSE06. At each charge DFT relaxed starting structures about the site. Where a first round of those gave a form of the wanted sort, with an even number of electrons, a learned potential proposed more. The lowest form of that sort was taken, which needn't be the lowest in the cell. Where hops were searched, it then settled, step by step, into any lower minimum that it reaches with its charge kept, either over less than 0.2 eV or, if that minimum is no hop away, by a way no higher than its lowest hop. The film wasn't annealed about it. At +1 it's the ion Cl⁻ at the chosen O's site, or within 2.5 Å of it. At −1, r²SCAN searched for a form that traps two further electrons on metals, of which one lies within 4.2 Å of that site or of the ion. Where there is none, or the level (+1/−1) lies over the conduction edge, it's a shallow donor as far as this search shows, and any such trap is at most metastable. Its starts had the ion at or beside its site, so that form and level are for an ion that has had no time to diffuse away. Parting into a neutral vacancy and a distant ion is often lower, and is estimated apart, where both were calculated. That adds the vacancy's formation energy to that of the added ion that is its cell's lowest in r²SCAN, with no interaction or barrier. Charge 0 wasn't searched, since all three traps of one electron that we tested gave it to the band in a larger cell. A formation energy has the Fermi level at the same method's conduction edge, counts Cl from ½Cl₂ and O from ½O₂ at rest, and has Kumagai and Oba's correction for a charge's images. A level (q/q′) is the Fermi level at which those charges' lowest forms tie. Unless they say otherwise, levels are counted from the same method's conduction edge in the perfect cell, with its atoms at rest, so a positive one is in the band. The valence edge is that cell's highest filled level, and a level under it means that the holes would rather be in the band. Two charges' forms may lie at different places, and what is calculated from both then includes the energy of that move. The edges are from a 2×2×2 mesh through Γ. Electrons that spread over more than a quarter of the atoms are the band's, and give no value. Atoms' charges and spins, lengths and harmonic wavenumbers are r²SCAN's, the last with all but the defect's own atoms held. A free energy adds the ideal gases, those atoms' modes and an O₂'s spin states, less the chosen O's three modes for each O of the film that those atoms include or replace, and no other change in the film's vibrations or edges. To see whether the glass itself had relaxed, each of r²SCAN's forms was undone and relaxed, which can miss a gain. A form one hop away wasn't, and may include one. It's the end of a hop that was recorded, and others may end lower. In, Ga and Zn count as bonded to O, F or N within 2.65, 2.35 and 2.5 Å, and to Cl within 0.35 more. Two anions are bonded within 2.1 Å, or 2.3 with Cl. A metal's count of O leaves out an added O₂. Its bond to O is broken or made if it passes that length by 0.15 Å on both sides. Coordinates are in Å from the middle of the defect's anions, or from the O that has most of a lone hole, as are a form's distances to the chosen site and to other forms. The film's change leaves out any atom that is added or taken out, with its bonds.", "film's_making": "The film is modelled by 8 cubic, periodic and stoichiometric cells of 168 atoms, with no surface and no hydrogen of their own. A learned potential cooled each from a melt, at 10 K/ps from 1,900 to 700 K, at no pressure. r²SCAN relaxed the cells to zero pressure, though a cube keeps a shear stress of about 1 GPa, and aged them: it put a vacancy (neutral, and +2) or a proton at each O, or a hydride beside each metal atom, relaxed, undid that and relaxed again, and kept any form that was over 0.04 eV lower with no O–O or metal–metal bond. A wider search can still find lower ones. A sputtered or ALD film isn't made so, and its structure may differ.", "known_errors": "At 30 sites of ten such defects in three compositions, r²SCAN's search was repeated with up to twice the starts and other random shakes. Of their 55 forms, 51 kept their energy within 0.05 eV. The other four differed by 0.3 to 0.5 eV (20 to 35% of r²SCAN's mean gap), two each way, so a search can miss a lower form. The two that fell were among the five traps beside F or Cl, so the level (+1/−1) may well be too high, there by 0.15 eV. In cells four times as large, relaxed again in r²SCAN at the lower cutoff and with no new search, 55 formation energies moved by 0.13 eV, and 39 levels by 0.12 (root mean squares; both about 9% of that gap). Those of charged added O, of two holes and of two trapped electrons moved by up to 0.5. At the same structures, 16 r²SCAN levels differed in VASP by 0.04 eV, and 47 formation energies by 0.08 (root mean squares; 3 and 6% of that gap). At 15 sites this defect's formation energy at +1 was higher there, by 0.13 eV (9%) on average, for a reason that we haven't traced. From each method's conduction edge, 27 two-electron levels of added O, and of N, F or Cl in an O's place, lay on average 0.60 eV higher in r²SCAN than in the RPA with G₀W₀'s edge, and 0.42 higher in HSE06 (20 and 14% of G₀W₀'s gap). DD-PBE0's and HISS's differed from the RPA's by 2 and 4% of it (root mean squares).", "lab_check": "No energy or level of this defect in an amorphous film was compared with a measurement, so those and their trends with composition are unchecked. In crystals, the enthalpies of making ZnCl₂, GaCl₃ and InCl₃ from their metals' oxides and Cl₂, with O₂ given off, were compared with measured ones, at 298 K and with r²SCAN's harmonic modes. HSE06's were 0.06 eV off for each Cl (a root mean square; 25% of these small enthalpies), within our bar of 0.2 eV, r²SCAN's 28%, DD-PBE0's 24% and HISS's 9%. HSE06's changes between metals were off by 12% of the measured changes, within our bar of 50%. None has dispersion, which would lower these open crystals, so errors may cancel there. HSE06's gap of amorphous InGaZnO₄ is 21% under measured ones, and DD-PBE0's and HISS's are 8 to 9% over.", "cell": {"atoms": "Ga48 Zn24 O96", "side_Å": 12.69, "film's_density_g/cm³": 5.08}, "site": "cell 3, site 93 (Ga2Zn2), an O that was chosen at random, apart from its cell's others", "that_O_in_the_perfect_film": {"its_metals_(and_how_many_O_each_has)": "Ga at 1.85 Å (4 O), Ga at 2.03 Å (5 O), Zn at 2.12 Å (5 O), Zn at 2.15 Å (5 O)", "Bader_charge_e": -1.31, "electron's_potential_energy_over_the_mean_at_O_eV": 0.14, "atoms_within_3.5_Å_of_it_xyz": "O 0.00 0.00 0.00; Ga -1.14 1.44 -0.13; Ga 0.38 -1.34 -1.48; Zn -0.50 -1.41 1.51; Zn 1.72 1.27 0.27; O -0.36 -2.57 -0.26; O 0.10 2.78 0.13; O 2.09 0.17 1.90; O 0.16 -0.08 -2.91; O 2.25 -1.62 -1.34; O -2.17 1.45 -1.63; O -2.61 1.31 1.17; O -2.96 -1.37 -0.08; O 2.71 1.20 -1.44; O -0.93 -0.33 3.18; O 1.09 -2.68 1.96"}, "cell's_gap_eV": {"r²SCAN": 1.63, "HSE06": 2.83, "DD-PBE0": 4.18, "HISS": 3.8, "HSE06, relaxed": 2.89}, "calculated_static_permittivity_in_the_correction": 10.4, "charges": [{"charge": "+1", "starting_structures": "32", "it_is": "a chloride ion", "its_anions": [{"atom": "Cl", "its_metals_(and_how_many_O_each_has)": "Ga at 2.27 Å (3 O), Zn at 2.64 Å (4 O), Ga at 2.65 Å (4 O), Zn at 2.70 Å (4 O)", "Bader_charge_e": -0.64}], "from_the_chosen_site_Å": 0.55, "film's_change": {"furthest_move": "Ga by 1.27 Å", "move_over_0.5_Å": "1 Ga, 1 Zn and 1 O", "bonds_broken": "1 Ga–O and 1 Zn–O", "bonds_made": "1 Ga–O and 1 Zn–O"}, "atoms_within_3.5_Å_xyz": "Cl 0.00 0.00 0.00; Ga -0.85 1.80 -1.09; Zn 2.46 0.87 0.39; Ga 0.23 -1.97 -1.76; Zn -0.76 -2.06 1.57; O 2.13 -0.32 1.91; O -0.52 -2.90 -0.34; O -0.03 -0.58 -2.98; O -2.31 1.02 -1.81; O -0.19 1.73 2.59; O -0.31 3.14 -0.04; O 2.70 0.74 -1.56; O -2.94 0.76 1.29; O -1.07 -0.80 3.05; O 2.09 -2.10 -1.59; O 0.21 2.33 -2.58; Ga 1.08 0.53 3.26", "its_own_atoms'_wavenumbers_cm⁻¹": [288, 195, 160], "formation_energy_eV": {"r²SCAN": 1.61, "HSE06": 2.0, "DD-PBE0": 2.54, "HISS": 2.49, "HSE06, relaxed": 2.02}, "of_which_the_images'_correction_in_r²SCAN_eV": 0.12, "to_add_for_a_free_energy_eV": {"against": "1 bar of Cl₂ and 0.2 bar of O₂", "100 °C": -0.04}}, {"charge": "−1", "starting_structures": "49, of which 26 shared their charge with a band, or had no bond to hold it", "it_is": "a chloride ion, with two electrons trapped near it", "its_anions": [{"atom": "Cl", "its_metals_(and_how_many_O_each_has)": "Zn at 2.38 Å (4 O), Ga at 2.51 Å (4 O), Zn at 2.53 Å (4 O), Ga at 2.68 Å (2 O)", "Bader_charge_e": -0.65}], "trapped_electrons": {"of_the_highest_filled_level": "Ga with 2 O has 25% (and gains 0.78 e), Ga with 4 O has 14% (and gains 0.36 e)", "closest_of_those_metals": "Ga–Ga at 2.44 Å, against 3.20 in the perfect film"}, "from_the_chosen_site_Å": 0.27, "film's_change": {"furthest_move": "Ga by 1.10 Å", "move_over_0.5_Å": "1 Ga", "bonds_broken": "1 Ga–O"}, "atoms_within_3.5_Å_xyz": "Cl 0.00 0.00 0.00; Zn -0.47 -1.68 1.62; Ga 0.57 -1.65 -1.80; Zn 2.14 1.32 0.21; Ga -1.17 2.38 -0.33; O -0.19 -2.78 -0.54; O 0.61 2.87 -0.08; O 2.37 0.07 1.80; O -1.93 1.48 -1.79; O 0.37 -0.26 -3.06; O -2.57 0.97 1.45; O -0.79 -0.47 3.15; O -2.87 -1.64 -0.12; O 0.23 2.06 2.62; O 2.43 -1.77 -1.53", "its_own_atoms'_wavenumbers_cm⁻¹": [250, 209, 176], "trapped_electrons'_Kohn–Sham_level_from_the_conduction_edge_eV": {"r²SCAN": -0.52, "HSE06": -1.2, "DD-PBE0": -2.35, "HISS": -1.77, "HSE06, relaxed": -1.25}, "formation_energy_eV": {"r²SCAN": 2.89, "HSE06": 2.77, "DD-PBE0": 2.21, "HISS": 2.52, "HSE06, relaxed": 2.74}, "of_which_the_images'_correction_in_r²SCAN_eV": 0.14, "to_add_for_a_free_energy_eV": {"against": "1 bar of Cl₂ and 0.2 bar of O₂", "100 °C": -0.04}}], "between_the_charges'_forms_in_r²SCAN_Å": {"+1 and −1": 0.5}, "levels_from_the_conduction_edge_eV": {"(+1/−1)": {"r²SCAN": 0.64, "HSE06": 0.38, "DD-PBE0": -0.16, "HISS": 0.02, "HSE06, relaxed": 0.36}}, "stablest_of_these_charges_at_the_conduction_edge,_before_any_hop": {"r²SCAN": "+1", "HSE06": "+1", "DD-PBE0": "−1", "HISS": "+1", "HSE06, relaxed": "+1"}, "those_methods_agree_on_it": false, "formation_energy_of_this_site's_bare_vacancy,_before_any_settling_elsewhere,_by_charge_eV": {"+2": {"r²SCAN": 4.1, "HSE06": 4.4, "DD-PBE0": 5.57, "HISS": 5.43, "HSE06, relaxed": 4.44}, "0": {"r²SCAN": 3.89, "HSE06": 3.71, "DD-PBE0": 3.84, "HISS": 4.12, "HSE06, relaxed": 3.71}}, "energy_of_filling_it_from_½Cl₂,_with_electrons_at_the_conduction_edge_eV": {"from charge 0 to +1": {"r²SCAN": -2.28, "HSE06": -1.71, "DD-PBE0": -1.3, "HISS": -1.64, "HSE06, relaxed": -1.69}, "from charge +2 to +1": {"r²SCAN": -2.49, "HSE06": -2.4, "DD-PBE0": -3.03, "HISS": -2.94, "HSE06, relaxed": -2.42}}, "if_it_parts_into_that_vacancy_and_a_distant_ion": {"added_ions_compared_in_this_cell": 1, "formation_energy_of_the_lowest_at_−1_eV": {"r²SCAN": -1.02, "HSE06": -0.96, "DD-PBE0": -1.66, "HISS": -1.59, "HSE06, relaxed": -0.98}, "its_sum_with_the_neutral_vacancy's_eV": {"r²SCAN": 2.87, "HSE06": 2.75, "DD-PBE0": 2.18, "HISS": 2.53, "HSE06, relaxed": 2.73}, "that_sum_over_the_searched_form_at_−1_eV": {"r²SCAN": -0.02, "HSE06": -0.01, "DD-PBE0": -0.03, "HISS": 0.01, "HSE06, relaxed": -0.01}, "level_(+1/−1)_with_that_sum,_from_the_conduction_edge_eV": {"r²SCAN": 0.63, "HSE06": 0.37, "DD-PBE0": -0.18, "HISS": 0.02, "HSE06, relaxed": 0.35}}, "notes": ["At charge −1, in r²SCAN, the highest filled level lies within 0.55 eV of the conduction edge, so in a larger cell the band may take its electrons.", "In r²SCAN, HSE06, HISS and relaxed HSE06 it's a shallow donor here, unless the ion can leave its site behind, and this form at −1 is at most metastable."], "note_on_the_runs": "A run of rough relaxations has up to four, with the time of all and the steps of the longest.", "run_times": ["rough r²SCAN relaxations of a search, in our DFT code, 27 runs (168 atoms): 66 to 2,416 s each on 4 vCPUs (AMD EPYC, Intel Xeon).", "relaxations with a learned potential, and not DFT (168 atoms): 4 s on one shared H100.", "r²SCAN relaxation and single point, in our DFT code, 4 runs (168 atoms): 183 to 594 s each on 8 vCPUs (AMD EPYC, Intel Xeon).", "single points in HSE06, DD-PBE0, HISS, with the search for lower states, in our DFT code, 3 runs (168 atoms): 39 to 50 s each on one H100.", "HSE06 relaxation and single point, in our DFT code, 3 runs (168 atoms): 20 to 32 s each on one H100.", "r²SCAN force constants by finite differences, in our DFT code, 3 runs (168 atoms): 182 to 271 s each on 8 vCPUs (AMD EPYC).", "the molecule Cl₂ in each method, with its modes, in our DFT code (2 atoms): 270 s on 8 vCPUs (Intel Xeon).", "the molecule O₂ in each method, in our DFT code (2 atoms): 43 s on one H200.", "single points in r²SCAN, HSE06, DD-PBE0, HISS, with the search for lower states, in our DFT code (168 atoms): 125 s on one H100.", "single points in HSE06, with the search for lower states, in our DFT code (168 atoms): 35 s on one H100."]}